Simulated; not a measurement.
{"material": "amorphous SiO₂/largely crystalline HfO₂ with an oxide layer of 50% Ag and 50% Lu, at 10.9×10¹⁴ cations/cm²", "family": "thinner and thicker dipole layers between amorphous silica and largely crystalline hafnia", "design": {"dopant": "Lu", "codopant": "Ag", "share": 50, "cations": 12}, "added_cations_1e14_per_cm2": {"Ag": 5.44, "Lu": 5.44}, "method": "Learned potentials made this structure. NEP89 quenched the two films, and PET-MAD relaxed them, and then, with every mass set to 25 u, melted the middle of the stack at 5000 K, held it at 3200 K for 4.5 ps, cooled it to 1400 K in 9 ps and then to 100 K, and relaxed it. r²SCAN at 500 eV (PAW, Γ point, dipole correction) then relaxed it for up to 12 steps, towards 0.12 eV/Å. Atoms tagged 0 stayed where the potentials put them, and those tagged 2 moved as one body. The undoped stacks' and crystalline oxides' values were calculated beforehand in the DFT code, with the same PAW files. A threshold shift is the vacuum step of a blank, which is the same stack with a layer of HfO₂, less this stack's. The blank's layer has as many cations as this one. What HSE06 adds to the blank is taken from a blank with eight. No cell was tested for whether bonds still join the silica to the hafnia.", "check_against_measurements": "At this dose the method failed its check. With La, Al and Y, mean shifts from the blank were 0.37 V off, where predicting no shift gives 0.29, though the three came out in the measured order. From the stack with no layer, which wasn't the check's zero, they were 0.20 V off. The measured values were interpolated or scaled from other doses, and the other elements and quantities are unchecked at this one. No measured shift was compared for Ag. No measured shift was compared for Lu.", "limits": "There is no silicon channel, gate metal or fixed charge, and the layer was put at the interface by hand. The potentials have no explicit long-range electrostatics. PET-MAD's energies favour large dipoles more than r²SCAN's do, so it probably exaggerates differences between layers. The slab's free faces can set its gap. The melt's height is fixed by an assumed volume for each oxide, which the added thickness mostly repeats.", "note": "This is one small glass. Its step scatters from glass to glass by 0.6 to 1.2 V, depending on the layer, so only the mean of many is a prediction. A state's shares are as the DFT code divides it among the atoms, and another division would give other shares.", "zero_of_the_shifts": "The blank only adds HfO₂ to HfO₂, which should shift nothing, yet its vacuum step lies 0.41 ± 0.05 V from that of the stack with no layer, for an unknown cause. So the zero of these shifts is unsure by about that much, and those from the blank were mostly more negative than the measured ones.", "threshold_shift_of_all_cells_V": {"mean": -1.001, "standard_error": 0.092, "cells": 122, "mean_from_the_stack_with_no_layer": -0.573}, "r2SCAN": {"vacuum_step_hafnia_less_silica_eV": -0.399, "slab_gap_eV": 2.358, "highest_filled_state_shares": {"O": 0.39, "Si": 0.01, "Hf": 0.01, "Lu": 0.01, "Ag": 0.58}, "lowest_empty_state_shares": {"O": 0.44, "Si": 0.04, "Hf": 0.02, "Lu": 0.04, "Ag": 0.46}, "threshold_shift_V": -1.405, "largest_force_left_eV_per_angstrom": 0.113, "dopants": {"Ag": {"effective_coordination_number": 3.04, "oxygen_bond_angstrom": 2.245, "share_of_its_oxygens_on_Si": 0.65, "share_of_its_oxygens_on_Hf": 0.35}, "Lu": {"effective_coordination_number": 5.02, "oxygen_bond_angstrom": 2.178, "share_of_its_oxygens_on_Si": 0.44, "share_of_its_oxygens_on_Hf": 0.56}}, "Si_O_Si_bridges": 42, "oxygens_on_one_Si": 12, "O_O_bonds": 0}, "structure_from_the_learned_potentials": {"cell_angstrom": [10.5, 10.5, 30.0], "elements": "O O Si O O O O Si O O O Si O O O Si O Si Si O O O O O O O Si O Si Si O O O Si O O Si O Si O Si O O O O Si O O Si O Si O O O O Si O O Si O O Si Si O O Si Si O Si Si O O O O Hf O O O O O O O O O Hf Hf O Hf Hf O O Hf O Hf O O O Hf O Hf Hf O O O O O O Hf Hf O O O Hf Hf O O Hf O Hf O O Hf O O O Hf O O O O Hf Hf O Hf O O O Hf O O O O Hf Hf O O Lu O O O O O Lu Ag Lu Ag Lu Ag O Ag O Ag Ag Lu O Lu O O", "tags": "100010011000011001001011001001101010111110011001111100111000010011110011221211122212221211122112112121212221221112121211222212211112221121112121111111111111111111111111", "positions_angstrom": [[6.292, 9.075, 10.054], [10.329, 9.98, 5.629], [3.38, 1.358, 6.332], [6.757, 5.049, 8.526], [0.814, 9.347, 10.124], [6.169, 8.656, 5.828], [4.841, 9.188, 8.011], [2.231, 8.993, 10.965], [2.403, 0.775, 14.552], [3.032, 5.545, 5.403], [8.821, 7.913, 5.705], [7.364, 7.682, 6.372], [7.902, 3.769, 6.557], [8.204, 7.522, 10.764], [3.236, 2.2, 10.616], [0.332, 0.782, 6.447], [10.494, 8.426, 7.737], [4.192, 2.1, 9.325], [10.331, 9.633, 8.826], [9.469, 2.91, 8.553], [9.224, 4.234, 10.871], [4.723, 3.605, 9.153], [4.699, 5.958, 10.313], [5.277, 0.904, 9.636], [10.488, 4.592, 6.849], [1.016, 7.548, 5.438], [10.254, 3.441, 9.878], [3.54, 8.05, 6.066], [9.413, 3.357, 6.992], [3.616, 6.163, 11.57], [7.908, 2.033, 11.46], [0.295, 0.471, 8.05], [0.248, 2.084, 10.534], [10.304, 8.426, 6.107], [2.485, 7.376, 11.2], [1.853, 0.997, 6.011], [3.029, 3.0, 12.011], [4.289, 6.645, 12.946], [1.503, 0.767, 13.149], [4.889, 0.069, 13.88], [10.055, 7.592, 14.796], [9.912, 2.078, 6.125], [6.963, 6.157, 6.068], [6.556, 4.266, 11.032], [0.858, 4.548, 9.327], [3.625, 4.202, 6.17], [1.872, 6.428, 7.569], [8.217, 9.681, 12.217], [7.672, 8.428, 9.51], [3.569, 9.501, 10.213], [5.698, 4.761, 9.758], [6.896, 7.665, 13.213], [3.558, 1.579, 7.939], [3.666, 2.724, 5.48], [1.715, 2.311, 12.648], [4.97, 9.806, 9.481], [2.075, 9.974, 12.274], [4.324, 0.111, 5.865], [2.386, 6.914, 6.085], [5.187, 4.408, 6.537], [7.48, 7.823, 7.971], [8.191, 8.081, 12.374], [4.714, 9.126, 6.409], [2.556, 3.998, 7.393], [8.876, 7.046, 15.825], [7.939, 3.648, 11.694], [4.005, 1.349, 14.353], [2.989, 4.619, 11.803], [6.7, 4.818, 6.914], [1.29, 4.928, 7.805], [7.914, 3.988, 13.261], [8.812, 9.696, 9.411], [6.337, 5.733, 24.532], [1.086, 8.487, 22.772], [0.853, 5.948, 20.422], [1.078, 5.76, 22.58], [2.83, 4.831, 20.706], [9.717, 4.593, 16.711], [6.558, 2.88, 17.335], [4.59, 8.489, 22.76], [4.589, 0.514, 22.575], [6.337, 0.483, 24.528], [7.168, 9.495, 15.829], [2.834, 5.735, 24.526], [9.839, 9.607, 23.069], [8.085, 1.77, 24.165], [8.547, 2.077, 19.365], [8.085, 7.019, 24.162], [1.074, 9.533, 19.853], [6.392, 1.543, 20.59], [9.732, 1.843, 16.529], [4.586, 1.772, 24.158], [4.585, 3.238, 22.769], [6.274, 8.37, 19.314], [6.333, 4.407, 20.906], [9.836, 8.172, 24.597], [6.275, 5.379, 15.919], [8.117, 0.396, 20.399], [6.334, 8.174, 24.584], [4.601, 0.412, 20.384], [4.586, 7.024, 24.153], [6.332, 9.625, 20.958], [6.334, 2.924, 24.593], [10.278, 9.862, 18.254], [1.082, 3.235, 22.769], [9.834, 5.73, 24.532], [8.092, 8.484, 22.772], [1.15, 5.457, 16.712], [9.832, 4.354, 23.062], [9.833, 2.922, 24.589], [6.474, 6.901, 20.669], [9.659, 6.994, 20.036], [8.208, 5.774, 20.467], [2.833, 4.355, 23.062], [9.843, 9.902, 20.923], [2.84, 8.174, 24.583], [3.358, 8.306, 17.815], [9.84, 0.482, 24.541], [9.84, 3.017, 18.144], [2.802, 10.088, 20.875], [2.834, 2.923, 24.589], [2.839, 9.607, 23.058], [8.092, 0.508, 22.584], [4.588, 5.759, 22.576], [2.258, 9.931, 18.115], [1.085, 1.771, 24.161], [2.841, 0.483, 24.526], [7.989, 4.607, 18.779], [4.524, 7.137, 19.034], [4.263, 2.057, 19.351], [6.398, 3.052, 19.299], [6.336, 4.356, 23.063], [8.083, 3.231, 22.769], [1.083, 7.021, 24.161], [1.832, 7.1, 17.382], [1.747, 7.702, 19.976], [8.084, 5.758, 22.58], [4.75, 5.682, 20.394], [4.807, 9.655, 18.792], [0.83, 4.758, 18.731], [1.082, 0.512, 22.58], [2.72, 4.26, 16.829], [6.343, 9.607, 23.058], [7.899, 5.624, 16.929], [9.822, 4.583, 20.983], [4.844, 4.453, 18.748], [8.728, 8.865, 17.173], [4.142, 2.488, 13.122], [0.734, 6.47, 14.931], [10.424, 0.616, 13.262], [7.495, 7.234, 18.07], [4.444, 2.058, 15.694], [2.686, 3.425, 18.908], [8.821, 2.883, 14.828], [5.66, 8.713, 14.592], [2.804, 7.165, 14.493], [9.452, 0.669, 11.351], [6.15, 5.419, 13.542], [7.638, 9.8, 18.795], [8.534, 0.124, 14.431], [10.39, 9.042, 15.52], [6.738, 0.963, 16.498], [6.322, 0.919, 12.44], [0.852, 0.378, 16.778], [1.08, 2.07, 18.397], [4.889, 3.94, 16.527], [9.539, 7.651, 13.245], [4.193, 8.263, 16.056]]}, "structure_after_r2SCAN": {"cell_angstrom": [10.5, 10.5, 30.0], "elements": "O O Si O O O O Si O O O Si O O O Si O Si Si O O O O O O O Si O Si Si O O O Si O O Si O Si O Si O O O O Si O O Si O Si O O O O Si O O Si O O Si Si O O Si Si O Si Si O O O O Hf O O O O O O O O O Hf Hf O Hf Hf O O Hf O Hf O O O Hf O Hf Hf O O O O O O Hf Hf O O O Hf Hf O O Hf O Hf O O Hf O O O Hf O O O O Hf Hf O Hf O O O Hf O O O O Hf Hf O O Lu O O O O O Lu Ag Lu Ag Lu Ag O Ag O Ag Ag Lu O Lu O O", "tags": "100010011000011001001011001001101010111110011001111100111000010011110011221211122212221211122112112121212221221112121211222212211112221121112121111111111111111111111111", "positions_angstrom": [[6.305, 9.061, 10.056], [10.329, 9.98, 5.629], [3.38, 1.358, 6.332], [6.757, 5.049, 8.526], [0.822, 9.299, 10.079], [6.169, 8.656, 5.828], [4.841, 9.188, 8.011], [2.224, 8.978, 10.923], [2.323, 0.672, 14.452], [3.032, 5.545, 5.403], [8.821, 7.913, 5.705], [7.364, 7.682, 6.372], [7.902, 3.769, 6.557], [8.26, 7.423, 10.594], [3.285, 2.208, 10.65], [0.332, 0.782, 6.447], [10.494, 8.426, 7.737], [4.201, 2.096, 9.33], [10.331, 9.633, 8.826], [9.469, 2.91, 8.553], [9.209, 4.197, 10.863], [4.723, 3.605, 9.153], [4.68, 5.976, 10.249], [5.284, 0.895, 9.617], [10.488, 4.592, 6.849], [1.016, 7.548, 5.438], [10.258, 3.421, 9.881], [3.54, 8.05, 6.066], [9.413, 3.357, 6.992], [3.634, 6.198, 11.522], [7.804, 2.014, 11.368], [0.295, 0.471, 8.05], [0.238, 2.049, 10.519], [10.304, 8.426, 6.107], [2.459, 7.356, 11.147], [1.853, 0.997, 6.011], [3.057, 3.004, 12.05], [4.346, 6.814, 12.83], [1.438, 0.775, 13.05], [4.775, -0.104, 13.633], [10.078, 7.287, 14.546], [9.912, 2.078, 6.125], [6.963, 6.157, 6.068], [6.539, 4.298, 11.023], [0.865, 4.529, 9.326], [3.625, 4.202, 6.17], [1.872, 6.428, 7.569], [8.318, 9.519, 12.109], [7.679, 8.432, 9.475], [3.587, 9.481, 10.214], [5.688, 4.773, 9.742], [6.973, 7.462, 12.998], [3.558, 1.579, 7.939], [3.666, 2.724, 5.48], [1.702, 2.337, 12.625], [4.983, 9.797, 9.484], [2.023, 9.99, 12.187], [4.324, 0.111, 5.865], [2.386, 6.914, 6.085], [5.187, 4.408, 6.537], [7.48, 7.823, 7.971], [8.272, 7.913, 12.207], [4.714, 9.126, 6.409], [2.556, 3.998, 7.393], [8.88, 6.735, 15.537], [7.906, 3.622, 11.661], [3.942, 1.14, 14.277], [3.086, 4.636, 11.868], [6.7, 4.818, 6.914], [1.29, 4.928, 7.805], [7.891, 3.896, 13.232], [8.798, 9.717, 9.367], [6.317, 5.366, 24.21], [1.066, 8.12, 22.449], [0.856, 5.59, 20.125], [1.058, 5.392, 22.258], [2.82, 4.46, 20.398], [9.727, 4.27, 16.426], [6.586, 2.531, 17.05], [4.57, 8.122, 22.437], [4.569, 0.147, 22.252], [6.317, 0.116, 24.205], [7.075, 9.119, 15.55], [2.814, 5.368, 24.204], [9.819, 9.24, 22.747], [8.065, 1.403, 23.842], [8.526, 1.741, 19.111], [8.065, 6.652, 23.839], [1.047, 9.164, 19.571], [6.374, 1.163, 20.283], [9.701, 1.536, 16.328], [4.566, 1.405, 23.836], [4.565, 2.871, 22.447], [6.245, 8.013, 19.01], [6.324, 4.045, 20.589], [9.816, 7.805, 24.274], [6.286, 5.065, 15.689], [8.102, 0.032, 20.085], [6.314, 7.807, 24.261], [4.578, 0.049, 20.076], [4.566, 6.657, 23.831], [6.306, 9.249, 20.643], [6.314, 2.557, 24.271], [10.235, 9.513, 17.985], [1.062, 2.868, 22.446], [9.814, 5.363, 24.21], [8.072, 8.117, 22.449], [1.159, 5.086, 16.415], [9.812, 3.987, 22.739], [9.813, 2.555, 24.267], [6.451, 6.539, 20.359], [9.673, 6.658, 19.774], [8.205, 5.445, 20.151], [2.813, 3.988, 22.739], [9.808, 9.527, 20.623], [2.82, 7.806, 24.26], [3.332, 7.975, 17.546], [9.82, 0.114, 24.218], [9.821, 2.722, 17.922], [2.788, 9.706, 20.57], [2.814, 2.556, 24.266], [2.819, 9.239, 22.735], [8.072, 0.141, 22.261], [4.568, 5.392, 22.254], [2.221, 9.583, 17.842], [1.065, 1.403, 23.838], [2.821, 0.115, 24.203], [8.014, 4.256, 18.475], [4.509, 6.778, 18.723], [4.245, 1.71, 19.084], [6.408, 2.681, 19.016], [6.316, 3.988, 22.741], [8.063, 2.864, 22.447], [1.063, 6.654, 23.838], [1.834, 6.728, 17.08], [1.754, 7.336, 19.651], [8.064, 5.391, 22.257], [4.744, 5.322, 20.078], [4.781, 9.302, 18.484], [0.831, 4.417, 18.425], [1.062, 0.145, 22.257], [2.721, 3.892, 16.52], [6.323, 9.24, 22.736], [7.933, 5.307, 16.646], [9.803, 4.222, 20.65], [4.846, 4.099, 18.434], [8.681, 8.549, 16.88], [4.111, 2.443, 13.203], [0.719, 6.126, 14.652], [10.366, 0.638, 13.179], [7.544, 6.878, 17.831], [4.428, 1.635, 15.686], [2.678, 3.064, 18.607], [8.692, 2.6, 14.704], [5.531, 8.453, 14.228], [2.692, 6.96, 14.323], [9.36, 0.661, 11.288], [6.081, 5.339, 13.448], [7.586, 9.464, 18.483], [8.522, -0.144, 14.328], [10.408, 8.738, 15.25], [6.659, 0.575, 16.262], [6.384, 0.916, 12.564], [0.823, 0.085, 16.553], [1.048, 1.726, 18.173], [4.9, 3.621, 16.279], [9.62, 7.394, 12.986], [4.179, 7.979, 15.794]]}, "run_times": ["melt and quench of 2 cells with the learned potential PET-MAD, 64 runs (168 atoms): 2,308 to 5,326 s each on 4 vCPUs (AMD EPYC, Intel Xeon).", "r²SCAN relaxation, 125 runs (168 atoms): 147 to 1,434 s each on 16 vCPUs (AMD EPYC, Intel Xeon).", "HSE06 single point, 4 runs (168 atoms): 546 to 1,213 s each on 16 vCPUs (AMD EPYC, Intel Xeon)."]}